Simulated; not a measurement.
{"formula": "NH4MnAs3S6", "space_group": "R3", "property": "infrared spectrum", "method": {"name": "r²SCAN, from the harmonic vibrations at Γ and the Born charges, with those charges from Berry phases, and with the electronic permittivity in PBEsol+U (U = 3.9 eV on Mn)", "program": "dft", "known_error": "In our tests of r²SCAN on 200 measured infrared and Raman lines of 41 crystals, half of the frequencies were within 1.6% and nine in ten within 7%, soft ones worst, but no intensity was compared with a measurement; none of those tests was on a magnet."}, "notes": ["By symmetry, the optical modes are 14A + 14E, seen in both Raman and infrared spectra.", "Only a few kinds of bond are examined in naming a mode's motion, so it may also stretch others.", "The magnetic order has less symmetry than the atoms, and the modes are averaged over its domains, so any splitting that it causes is left out.", "The lines are at their harmonic, transverse frequencies. Stability away from Γ wasn't calculated. Intensities are areas, averaged over directions and for a mole of the formula as it's written. A relative one has the largest as 100. Brackets give the direction of the field that is absorbed. Only the main shares of the kinetic energy are given.", "Harmonic stretches of bonds to H lie several per cent above the real ones.", "The remaining notes are on the crystal's structure and ground state.", "r²SCAN can choose the wrong magnetic order, or give one to a crystal that really has none."], "caution": "Some of these results are doubtful; see the notes after them.", "structure": {"cell": {"a": 9.262, "c": 11.117}, "sites": [["N", "3a", 0, 0, 0], ["H", "3a", 0, 0, 0.0922], ["H", "9b", 0.0488, 0.1214, 0.9707], ["Mn", "3a", 0, 0, 0.3807], ["As", "9b", 0.15, 0.4415, 0.3285], ["S", "9b", 0.0454, 0.8108, 0.5488], ["S", "9b", 0.1305, 0.4156, 0.9282]], "relaxed_in": "r²SCAN", "starting_structure": "a measured one from the Crystallography Open Database"}, "values": {"infrared_active_lines": 28, "strongest_line_cm-1": 3247, "its_intensity_km_per_mol": 3990, "total_intensity_km_per_mol": 8695, "highest_polar_longitudinal_frequency_cm-1": 3395, "lines": [{"frequency_cm-1": 79, "symmetry": "E (⊥ c)", "relative_intensity": 0, "raman_active": true, "kinetic_energy": "S 46%, As 36%", "motion": "turns As₃S₆ groups"}, {"frequency_cm-1": 90, "symmetry": "A (∥ c)", "relative_intensity": 0, "raman_active": true, "kinetic_energy": "S 51%, As 35%", "motion": "turns As₃S₆ groups"}, {"frequency_cm-1": 93, "symmetry": "E (⊥ c)", "relative_intensity": 0, "raman_active": true, "kinetic_energy": "As 41%, S 37%", "motion": "bends As₃S₆ groups"}, {"frequency_cm-1": 108, "symmetry": "E (⊥ c)", "relative_intensity": 2, "raman_active": true, "kinetic_energy": "As 34%, N 33%"}, {"frequency_cm-1": 113, "symmetry": "E (⊥ c)", "relative_intensity": 2, "raman_active": true, "kinetic_energy": "S 56%, Mn 27%", "motion": "stretches Mn–S"}, {"frequency_cm-1": 113, "symmetry": "A (∥ c)", "relative_intensity": 0, "raman_active": true, "kinetic_energy": "As 42%, N 30%, S 18%"}, {"frequency_cm-1": 122, "symmetry": "A (∥ c)", "relative_intensity": 2, "raman_active": true, "kinetic_energy": "Mn 62%, As 27%"}, {"frequency_cm-1": 142, "symmetry": "A (∥ c)", "relative_intensity": 2, "raman_active": true, "kinetic_energy": "S 30%, N 29%, As 27%", "motion": "bends As₃S₆ groups"}, {"frequency_cm-1": 148, "symmetry": "E (⊥ c)", "relative_intensity": 2, "raman_active": true, "kinetic_energy": "S 50%, As 23%", "motion": "bends As₃S₆ groups"}, {"frequency_cm-1": 159, "symmetry": "A (∥ c)", "relative_intensity": 0, "raman_active": true, "kinetic_energy": "S 57%, As 33%", "motion": "bends As₃S₆ groups"}, {"frequency_cm-1": 165, "symmetry": "E (⊥ c)", "relative_intensity": 3, "raman_active": true, "kinetic_energy": "S 51%, As 33%", "motion": "bends As₃S₆ groups"}, {"frequency_cm-1": 218, "symmetry": "E (⊥ c)", "relative_intensity": 14, "raman_active": true, "kinetic_energy": "H 46%, S 36%"}, {"frequency_cm-1": 224, "symmetry": "A (∥ c)", "relative_intensity": 2, "raman_active": true, "kinetic_energy": "S 87%", "motion": "bends As₃S₆ groups"}, {"frequency_cm-1": 227, "symmetry": "E (⊥ c)", "relative_intensity": 11, "raman_active": true, "kinetic_energy": "H 43%, S 43%"}, {"frequency_cm-1": 235, "symmetry": "A (∥ c)", "relative_intensity": 2, "raman_active": true, "kinetic_energy": "S 78%", "motion": "bends As₃S₆ groups"}, {"frequency_cm-1": 256, "symmetry": "A (∥ c)", "relative_intensity": 1, "raman_active": true, "kinetic_energy": "S 84%", "motion": "stretches As–S antisymmetrically"}, {"frequency_cm-1": 290, "symmetry": "E (⊥ c)", "relative_intensity": 18, "raman_active": true, "kinetic_energy": "S 81%, As 17%", "motion": "stretches As–S"}, {"frequency_cm-1": 351, "symmetry": "E (⊥ c)", "relative_intensity": 2, "raman_active": true, "kinetic_energy": "S 72%, As 27%", "motion": "stretches As–S"}, {"frequency_cm-1": 351, "symmetry": "A (∥ c)", "relative_intensity": 5, "raman_active": true, "kinetic_energy": "S 75%, As 24%", "motion": "stretches As–S symmetrically"}, {"frequency_cm-1": 368, "symmetry": "A (∥ c)", "relative_intensity": 0, "raman_active": true, "kinetic_energy": "H 97%", "motion": "turns NH₄ groups"}, {"frequency_cm-1": 406, "symmetry": "E (⊥ c)", "relative_intensity": 10, "raman_active": true, "kinetic_energy": "S 74%, As 26%", "motion": "stretches As–S"}, {"frequency_cm-1": 416, "symmetry": "A (∥ c)", "relative_intensity": 0, "raman_active": true, "kinetic_energy": "S 70%, As 30%", "motion": "stretches As–S"}, {"frequency_cm-1": 1439, "symmetry": "A (∥ c)", "relative_intensity": 4, "raman_active": true, "kinetic_energy": "H 87%", "motion": "bends NH₄ groups"}, {"frequency_cm-1": 1450, "symmetry": "E (⊥ c)", "relative_intensity": 20, "raman_active": true, "kinetic_energy": "H 86%", "motion": "bends NH₄ groups"}, {"frequency_cm-1": 1691, "symmetry": "E (⊥ c)", "relative_intensity": 0, "raman_active": true, "kinetic_energy": "H 100%", "motion": "bends NH₄ groups"}, {"frequency_cm-1": 3193, "symmetry": "A (∥ c)", "relative_intensity": 2, "raman_active": true, "kinetic_energy": "H 99%", "motion": "stretches N–H"}, {"frequency_cm-1": 3247, "symmetry": "E (⊥ c)", "relative_intensity": 100, "raman_active": true, "kinetic_energy": "H 91%", "motion": "stretches N–H antisymmetrically"}, {"frequency_cm-1": 3393, "symmetry": "A (∥ c)", "relative_intensity": 13, "raman_active": true, "kinetic_energy": "H 93%", "motion": "stretches N–H antisymmetrically"}]}, "ground_state": {"method": "r²SCAN", "program": "dft", "energy_above_hull_meV_per_atom": 0, "magnetic_order": "antiferromagnetic"}, "notes_on_the_results": {"notes": ["Those differ slightly, which adds to the error of any difference between the runs, and can by itself fail a check.", "HSE06 gave no electronic permittivity. The response to a field didn't converge with the k-points of our usual mesh, and no finer one was run. So PBEsol stood in for HSE06, with a U of 3.9 eV on Mn. In our tests PBEsol+U's value was 8 to 34% above HSE06's in seven magnets, and 81% in one with a narrow gap, so it doesn't compare well with another crystal's in HSE06.", "The Born charges, as means over directions and each element's atoms, are −0.89 for N, 0.58 for H, 2.39 for Mn, 2.05 for As and −1.66 for S. A line's dipole needn't follow from the mean Born charges, since their principal values run from −1.06 to −0.55 for N, from 0.28 to 1.22 for H, from 0.82 to 3.30 for As and from −2.63 to −0.76 for S.", "The remaining notes are on the crystal's structure and ground state.", "Without a U, the gap in r²SCAN of a compound with moments on an open d shell can be several times too narrow."]}, "run_times": {"this_property": ["r²SCAN finite-difference Γ-point phonons with their ground state (30 atoms, 24 k-points, spin-polarised): 15 min on 16 vCPUs (AMD EPYC).", "r²SCAN single point with Berry-phase polarisation, 91 runs (30 atoms, 80 k-points, spin-polarised): 22 s to 2.6 min each on 16 vCPUs, summing to 1.8 h.", "HSE06 single point (30 atoms, 8 k-points, spin-polarised): 62 s on 16 vCPUs (Intel Xeon).", "HSE06 DFPT permittivity and Born charges with their ground state (30 atoms, 8 k-points, spin-polarised): 28 min on 32 vCPUs (Intel Xeon).", "PBEsol+U single point, 2 runs (30 atoms, spin-polarised): 13 s (16 k-points) and 16 s (64 k-points) on 16 vCPUs (AMD EPYC).", "PBEsol+U single point with band energies, 3 runs (30 atoms, 64 k-points, spin-polarised): from 48 s (bands at 45 k-points) to 55 s (bands at 85 k-points) on 16 vCPUs (AMD EPYC), summing to 2.6 min.", "PBEsol+U DFPT permittivity and Born charges with their ground state (30 atoms, 8 k-points, spin-polarised): 75 s on 16 vCPUs (AMD EPYC).", "PBEsol+U DFPT permittivity and Born charges with their ground state (30 atoms, 24 k-points, further k-points of its own for the field's response, spin-polarised): 2.8 min on 16 vCPUs (AMD EPYC).", "Together these used 49 vCPU-hours."]}}